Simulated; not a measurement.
{"formula": "Zn3As2", "space_group": "P4_2/nmc", "property": "relaxed structure and ground state", "method": {"name": "revPBE", "program": "dft", "in_general": "The crystal is relaxed with density functional theory in a plane-wave PAW code, using revPBE, a GGA functional, with spin. DFT starts from a learned potential's guess (PET-MAD or PET-OMat) where that lies near the starting structure, and from the starting structure too where the guess goes far. A few collinear magnetic orders are tried wherever a moment survives, and the relaxation keeps the starting symmetry unless such an order lowers it. All this is at 0 K, for perfectly ordered crystals, without zero-point energy, spin–orbit coupling, a Hubbard U or long-range dispersion forces."}, "values": {"volume_Å3_per_atom": 21.75, "density_g_per_cm3": 5.28, "formation_energy_eV_per_atom": -0.14, "band_gap_eV": 0.0, "magnetic_order": "none"}, "structure": {"origin_choice": 2, "cell": {"a": 8.513, "c": 12.005}, "sites": [["Zn", "8g", 0.25, 0.0322, 0.1376], ["Zn", "8g", 0.25, 0.5028, 0.398], ["Zn", "8g", 0.25, 0.5305, 0.8593], ["As", "4c", 0.75, 0.25, 0.0029], ["As", "4d", 0.25, 0.25, 0.4969], ["As", "8f", 0.0027, 0.9973, 0.25]], "relaxed_in": "revPBE", "starting_structure": "a calculated one from the Materials Project", "before_relaxation": {"space_group": "P4_2/nmc", "origin_choice": 2, "cell": {"a": 8.327, "c": 11.736}, "sites": [["Zn", "8g", 0.25, 0.0304, 0.1362], ["Zn", "8g", 0.25, 0.5032, 0.3962], ["Zn", "8g", 0.25, 0.528, 0.8601], ["As", "4c", 0.75, 0.25, 0.0033], ["As", "4d", 0.25, 0.25, 0.4963], ["As", "8f", 0.0023, 0.9977, 0.25]]}}, "notes_on_the_results": {"notes": ["Relaxed Zn₃As₂: space group P4_2/nmc, 40 atoms in the primitive cell, 21.75 Å³ per atom, 5.28 g/cm³", "Neighbours: Zn1 has 4 As (1 at 2.51, 2 at 2.52 and 1 at 2.94 Å) and 3 Zn (1 at 3.14 and 2 at 3.22 Å) [ZnAs₄ tetrahedron, uneven bonds, angles 102 to 117°]. Zn2 has 4 As (1 at 2.45, 1 at 2.46 and 2 at 2.75 Å, the nearest two 120° apart) and 5 Zn (1 at 3.14, 2 at 3.22 and 2 at 3.25 Å) [ZnAs₄ tetrahedron, uneven bonds, angles 100 to 120°]. Zn3 has 4 As (1 at 2.50, 2 at 2.54 and 1 at 2.90 Å) [ZnAs₄ tetrahedron, uneven bonds, angles 102 to 116°]. As1 has 6 Zn (2 at 2.45, 2 at 2.50 and 2 at 2.94 Å). As2 has 6 Zn (2 at 2.46, 2 at 2.51 and 2 at 2.90 Å). As3 has 6 Zn (2 at 2.52, 2 at 2.54 and 2 at 2.75 Å).", "Formation energy: −0.140 eV per atom, from hcp Zn (space group P6_3/mmc) and grey As (space group R-3m).", "Magnetism: no moments. No lower state came from starting with parallel spins.", "Band gap (revPBE): none, or under 0.05 eV, as the valence and conduction bands touch or nearly do. The density of states at the Fermi level, averaged over about 0.1 eV, is under 0.02 per eV per atom."]}, "run_times": {"this_calculation": ["The learned potential PET-MAD, first guess at the structure, which DFT may not use (40 atoms): 9 s on 4 vCPUs (AMD EPYC).", "revPBE single point, 2 runs (40 atoms): 28 s (36 k-points, light settings) and 88 s (18 k-points, spin-polarised) on 4 vCPUs (AMD EPYC).", "revPBE single point, 3 runs (40 atoms): from 18 s (96 k-points) to 31 s (36 k-points, spin-polarised, light settings) on 16 vCPUs (AMD EPYC), summing to 70 s.", "revPBE relaxation (40 atoms, 64 k-points, 5 steps): 88 s on 16 vCPUs (AMD EPYC).", "revPBE single point with band energies, 3 runs (40 atoms, 64 k-points): from 24 s (bands at 13 k-points) to 63 s (bands at 39 k-points) on 16 vCPUs (AMD EPYC), summing to 2.0 min.", "Together these used 82 vCPU-minutes."]}}